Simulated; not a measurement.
{"material": "ScAs on 4H-SiC(000-1)", "family": "contacts to silicon carbide", "design": {"semiconductor": "4H-SiC", "face": "(000-1)", "contact": "ScAs"}, "name": "ScAs on 4H-SiC(000-1)", "semiconductor": "4H-SiC", "semiconductor_face": "(000-1)", "contact": "ScAs", "contact_structure": "rock salt", "contact_space_group": "Fm-3m", "spin": "none, so any magnetic order is left out", "terminating_element": null, "segregated_element": null, "method": "Periodic cells of alternating semiconductor and contact, each with two interfaces and its own orientation of the contact, which takes the strain. The learned potential PET-MAD chose each cell's endings and arrangement. Our DFT code then relaxed all but the semiconductor's middle in r²SCAN (PAW, 480 eV). A barrier joins r²SCAN's Fermi level to the bulk's HSE06 band edges through the electrostatic potential in that middle, with spin–orbit coupling in the valence edge. It is the named face's, and the interface energy is the mean of that face's and the opposite one's. The interface energy is against the bulk semiconductor and the strained contact, whose strain energy is the learned potential's, at the chemical potentials given, which are in the middle of any range that is left free, and against the pure element for any added atoms. That with no reservoir has each cell at the potentials that favour it least, of those that the two crystals allow. A relaxation has settled once its forces are under 0.12 eV/Å and the next step promises under 0.03 eV, or once they are under 0.35 eV/Å and two steps have gained under 0.03 eV.", "check_against_measurements": {"summary": "This method failed its comparison with measurements on such contacts. Against 8 published barriers of cleanly laid or reacted contacts on bare 6H-SiC, it was 0.39 eV off (root mean square), and 0.18 eV too high on average. Seven more, on oxygen-covered 3C-SiC, were 0.71 eV too low. Over all 15, the difference between two contacts was 0.51 eV off, which is worse than the 0.41 eV of predicting none, and had the right sign in only 12 of 23 pairs that differ by 0.2 eV or more. Most compounds, and interface energies, are unchecked. The calculated gaps are 0.11 to 0.14 eV under the measured ones in Hara's thesis (Kyoto University). So these values are this method's, and aren't known to be a real contact's.", "properties": {}}, "notes": ["on this polar face the barrier is rough, as the potential's slope in the semiconductor's middle is followed in a straight line to the face", "arsenic's chemical potential is against its layers as r²SCAN relaxed them, which lie much further apart than in grey arsenic", "every interface is clean and at 0 K; the search lets the outer 3 to 4 Å of each crystal mix, which for a reactive metal can take up most or all of the contact, as that may be only 11 Å thick", "the search is short and can miss the lowest arrangement, and the barriers have no image lowering or band bending", "the k-mesh is shifted to leave out the zone's centre, so states at a band's very edge aren't sampled; a negative barrier means that the Fermi level lies in the band, and its size is rough", "VASP supplied the band edges' small steps from the k-mesh to the true extrema, and the spin–orbit shift", "the search could add or remove outer atoms, so the element that meets the contact needn't be the one that usually ends this face"], "caution": "Some of these results are doubtful; see the notes after them.", "electron_barrier_eV": 2.45, "hole_barrier_eV": 0.68, "hse06_band_gap_eV": 3.14, "interface_energy_J_per_m2": 2.14, "interface_energy_with_no_reservoir_J_per_m2": 2.45, "values_are": "means over the cells", "cells_without_a_result": 0, "barrier_standard_error_eV": 0.14, "barrier_standard_error_is": "from the 0.27 eV by which such a contact's cells usually scatter", "chemical_potentials_against_the_elements_eV": {"Si": -0.36, "C": -0.36, "Sc": -1.61, "As": -1.61}, "cells": [{"contact_face": "(100)", "contact_strains_percent": [1.1, -2.7], "area_angstrom2": 73.7, "formula": "C81As24Sc25Si82", "electron_barrier_eV": 2.32, "hole_barrier_eV": 0.81, "interface_energy_J_per_m2": 2.29, "rough_electron_barrier_at_the_opposite_face_eV": 1.43, "k_mesh": [6, 2, 1], "largest_force_eV_per_angstrom": 0.112, "relaxation_settled": true, "thickest_mixed_layer_angstrom": 0.0, "contact_atoms": 49, "contact_atoms_over_3.6_angstrom_from_the_semiconductors": 29, "structure_from_the_learned_potential": {"lattice_angstrom": [[4.614, 2.664, 0.0], [-9.227, 10.655, 0.0], [3.348, -2.349, 36.556]], "species": ["As", "As", "As", "As", "As", "Sc", "Sc", "Sc", "Sc", "Sc", "Sc", "Sc", "Sc", "Sc", "Sc", "As", "As", "As", "As", "Si", "Si", "Si", "Si", "Si", "Si", "Si", "Si", "Si", "Si", "C", "C", "C", "C", "C", "C", "C", "C", "C", "Si", "Si", "Si", "Si", "Si", "Si", "Si", "Si", "Si", "C", "C", "C", "C", "C", "C", "C", "C", "C", "Si", "Si", "Si", "Si", "Si", "Si", "Si", "Si", "Si", "C", "C", "C", "C", "C", "C", "C", "C", "C", "Si", "Si", "Si", "Si", "Si", "Si", "Si", "Si", "Si", "C", "C", "C", "C", "C", "C", "C", "C", "C", "Si", "Si", "Si", "Si", "Si", "Si", "Si", "Si", "Si", "C", "C", "C", "C", "C", "C", "C", "C", "C", "Si", "Si", "Si", "Si", "Si", "Si", "Si", "Si", "Si", "C", "C", "C", "C", "C", "C", "C", "C", "C", "Si", "Si", "Si", "Si", "Si", "Si", "Si", "Si", "Si", "C", "C", "C", "C", "C", "C", "C", "C", "C", "Si", "Si", "Si", "Si", "Si", "Si", "Si", "Si", "Si", "C", "C", "C", "C", "C", "C", "C", "C", "C", "Si", "Si", "Si", "Si", "Si", "Si", "Si", "Si", "Si", "C", "C", "C", "C", "C", "C", "C", "C", "C", "As", "As", "As", "As", "Sc", "Sc", "Sc", "Sc", "Sc", "As", "Sc", "Sc", "Sc", "Sc", "As", "As", "As", "As", "As", "Sc", "Sc", "Sc", "Sc", "Sc", "Sc", "As", "As", "As", "As", "As"], "cartesian_positions_angstrom": [[-3.079, 5.339, -15.808], [-0.3, 0.52, -15.736], [-5.854, 10.142, -15.758], [0.587, 4.29, -15.748], [-2.154, 9.039, -15.763], [-1.701, 2.923, -15.752], [-4.48, 7.739, -15.769], [-3.515, 11.421, -15.716], [1.974, 1.911, -15.664], [-0.768, 6.674, -15.695], [-3.061, 5.345, -13.192], [-0.3, 0.522, -13.124], [-5.854, 10.145, -13.137], [0.53, 4.295, -13.123], [-2.178, 8.984, -13.13], [-1.745, 2.891, -12.796], [-4.528, 7.712, -12.799], [-3.474, 11.359, -12.77], [1.94, 1.98, -12.758], [-0.737, 6.688, -12.542], [-1.58, 2.682, -10.418], [-4.622, 7.952, -10.42], [-3.11, 10.725, -10.399], [1.58, 2.603, -10.393], [-3.07, 5.335, -10.414], [-6.136, 10.66, -10.411], [-9.216, 10.669, -10.405], [-1.476, 7.919, -10.401], [-0.036, 5.422, -10.402], [-3.066, 8.886, -9.909], [0.009, 3.56, -9.906], [-6.142, 8.856, -9.787], [3.058, 3.576, -9.786], [-3.083, 3.559, -9.747], [-4.614, 6.212, -9.746], [-7.675, 11.53, -9.718], [-4.619, 11.563, -9.721], [-1.555, 6.209, -9.666], [0.004, 3.559, -7.908], [-3.071, 8.882, -7.909], [-6.149, 8.873, -7.88], [3.071, 3.56, -7.879], [1.535, 6.218, -7.863], [-4.615, 6.215, -7.862], [-4.611, 11.55, -7.855], [-7.683, 11.544, -7.853], [-1.539, 6.217, -7.82], [-0.004, 1.789, -7.272], [-4.607, 9.76, -7.273], [-1.546, 9.763, -7.264], [1.53, 4.438, -7.264], [-1.531, 4.428, -7.255], [-3.084, 7.118, -7.255], [-7.678, 9.766, -7.246], [3.08, 1.789, -7.246], [0.005, 7.109, -7.236], [-0.003, 1.784, -5.359], [-7.685, 9.768, -5.349], [-6.15, 12.437, -5.35], [-6.157, 7.104, -5.356], [-4.611, 9.763, -5.36], [0.003, 7.108, -5.344], [-3.08, 7.113, -5.351], [1.534, 4.438, -5.356], [-1.534, 4.435, -5.351], [1.535, 0.893, -4.728], [-6.149, 8.878, -4.726], [-4.613, 11.541, -4.728], [-4.616, 6.221, -4.724], [-3.076, 8.883, -4.721], [-3.074, 3.55, -4.724], [-1.54, 6.216, -4.727], [3.075, 3.557, -4.726], [0.001, 3.553, -4.721], [1.538, 0.888, -2.832], [-6.152, 8.879, -2.832], [-4.614, 11.543, -2.832], [-4.614, 6.215, -2.832], [-3.076, 8.879, -2.832], [-3.076, 3.552, -2.832], [-1.538, 6.215, -2.832], [3.076, 3.552, -2.832], [0.0, 3.552, -2.832], [-6.152, 10.655, -2.209], [-4.614, 7.991, -2.209], [-3.076, 10.655, -2.209], [-3.076, 5.327, -2.209], [-1.538, 7.991, -2.209], [-1.538, 2.664, -2.209], [0.0, 5.327, -2.209], [0.0, 0.0, -2.209], [1.538, 2.664, -2.209], [-6.152, 10.655, -0.315], [-4.614, 7.991, -0.315], [-3.076, 10.655, -0.315], [-3.076, 5.327, -0.315], [-1.538, 7.991, -0.315], [-1.538, 2.664, -0.315], [0.0, 5.327, -0.315], [0.0, 0.0, -0.315], [1.538, 2.664, -0.315], [1.538, 0.888, 0.315], [-6.152, 8.879, 0.315], [-4.614, 11.543, 0.315], [-4.614, 6.215, 0.315], [-3.076, 8.879, 0.315], [-3.076, 3.552, 0.315], [-1.538, 6.215, 0.315], [3.076, 3.552, 0.315], [0.0, 3.552, 0.315], [1.538, 0.888, 2.203], [-6.152, 8.879, 2.203], [-4.614, 11.543, 2.203], [-4.614, 6.215, 2.203], [-3.076, 8.879, 2.203], [-3.076, 3.552, 2.203], [-1.538, 6.215, 2.203], [3.076, 3.552, 2.203], [0.0, 3.552, 2.203], [0.0, 1.776, 2.826], [-7.69, 9.767, 2.826], [-6.152, 12.431, 2.826], [-6.152, 7.103, 2.826], [-4.614, 9.767, 2.826], [0.0, 7.103, 2.826], [-3.076, 7.103, 2.826], [1.538, 4.44, 2.826], [-1.538, 4.44, 2.826], [0.001, 1.775, 4.723], [-7.689, 9.763, 4.73], [-6.149, 12.426, 4.727], [-6.155, 7.104, 4.73], [-4.615, 9.766, 4.736], [-0.0, 7.104, 4.723], [-3.077, 7.107, 4.727], [1.538, 4.441, 4.724], [-1.537, 4.437, 4.724], [1.537, 0.887, 5.35], [-6.154, 8.876, 5.359], [-4.614, 11.544, 5.363], [-4.614, 6.214, 5.35], [-3.075, 8.877, 5.363], [-3.077, 3.554, 5.351], [-1.538, 6.214, 5.345], [3.075, 3.55, 5.345], [0.002, 3.55, 5.351], [3.076, 3.559, 7.235], [-1.53, 6.208, 7.235], [-7.681, 11.537, 7.244], [-4.613, 6.222, 7.244], [-0.0, 3.545, 7.25], [1.534, 6.215, 7.25], [-6.165, 8.869, 7.271], [-3.082, 8.879, 7.274], [-4.614, 11.533, 7.274], [-0.008, 0.018, 7.863], [-4.62, 7.983, 7.868], [-1.543, 2.661, 7.852], [-1.524, 7.971, 7.864], [-3.074, 5.34, 7.858], [1.552, 2.655, 7.857], [-6.159, 10.649, 7.869], [-0.003, 5.321, 7.852], [-3.083, 10.648, 7.889], [-1.547, 7.988, 9.761], [-4.618, 13.307, 9.76], [1.519, 2.671, 9.755], [-3.077, 5.302, 9.756], [-1.546, 2.715, 9.771], [0.045, 5.289, 9.771], [-4.617, 8.03, 9.794], [-6.116, 10.626, 9.795], [-3.083, 10.646, 9.854], [0.012, 3.525, 10.342], [-3.089, 3.569, 10.343], [-4.639, 11.582, 10.366], [-3.051, 8.831, 10.368], [-4.614, 6.22, 10.358], [-7.682, 11.535, 10.359], [-6.152, 8.874, 10.398], [3.047, 3.584, 10.406], [-1.521, 6.168, 10.406], [-4.806, 6.371, 12.389], [-7.643, 11.284, 12.39], [2.671, 4.108, 12.395], [-1.25, 5.576, 12.395], [-5.189, 12.352, 12.511], [-2.656, 7.967, 12.515], [-3.366, 3.912, 12.525], [0.174, 3.105, 12.525], [-6.23, 8.825, 12.627], [-3.936, 10.153, 12.924], [-1.152, 5.443, 15.27], [2.606, 4.267, 15.285], [-7.589, 11.264, 15.317], [-4.797, 6.432, 15.324], [0.247, 3.025, 15.265], [-3.405, 4.017, 15.271], [-2.506, 7.791, 15.318], [-5.267, 12.573, 15.319], [-6.198, 8.844, 15.399], [-3.888, 10.182, 15.511], [-6.19, 8.84, 18.088], [-2.497, 7.773, 18.048], [0.262, 2.995, 18.005], [-5.282, 12.591, 18.047], [-3.417, 4.035, 18.014], [-4.799, 6.433, 18.085], [-1.118, 5.381, 18.054], [-7.584, 11.252, 18.077], [-3.889, 10.182, 18.198], [2.572, 4.323, 18.068]]}, "structure_relaxed_in_r2scan": {"lattice_angstrom": [[4.614, 2.664, 0.0], [-9.227, 10.655, 0.0], [3.353, -2.347, 36.519]], "species": ["As", "As", "As", "As", "As", "Sc", "Sc", "Sc", "Sc", "Sc", "Sc", "Sc", "Sc", "Sc", "Sc", "As", "As", "As", "As", "Si", "Si", "Si", "Si", "Si", "Si", "Si", "Si", "Si", "Si", "C", "C", "C", "C", "C", "C", "C", "C", "C", "Si", "Si", "Si", "Si", "Si", "Si", "Si", "Si", "Si", "C", "C", "C", "C", "C", "C", "C", "C", "C", "Si", "Si", "Si", "Si", "Si", "Si", "Si", "Si", "Si", "C", "C", "C", "C", "C", "C", "C", "C", "C", "Si", "Si", "Si", "Si", "Si", "Si", "Si", "Si", "Si", "C", "C", "C", "C", "C", "C", "C", "C", "C", "Si", "Si", "Si", "Si", "Si", "Si", "Si", "Si", "Si", "C", "C", "C", "C", "C", "C", "C", "C", "C", "Si", "Si", "Si", "Si", "Si", "Si", "Si", "Si", "Si", "C", "C", "C", "C", "C", "C", "C", "C", "C", "Si", "Si", "Si", "Si", "Si", "Si", "Si", "Si", "Si", "C", "C", "C", "C", "C", "C", "C", "C", "C", "Si", "Si", "Si", "Si", "Si", "Si", "Si", "Si", "Si", "C", "C", "C", "C", "C", "C", "C", "C", "C", "Si", "Si", "Si", "Si", "Si", "Si", "Si", "Si", "Si", "C", "C", "C", "C", "C", "C", "C", "C", "C", "As", "As", "As", "As", "Sc", "Sc", "Sc", "Sc", "Sc", "As", "Sc", "Sc", "Sc", "Sc", "As", "As", "As", "As", "As", "Sc", "Sc", "Sc", "Sc", "Sc", "Sc", "As", "As", "As", "As", "As"], "cartesian_positions_angstrom": [[-3.077, 5.336, -15.786], [-0.31, 0.524, -15.73], [-5.857, 10.131, -15.752], [0.589, 4.277, -15.724], [-2.161, 9.041, -15.738], [-1.712, 2.938, -15.741], [-4.472, 7.722, -15.764], [-3.534, 11.433, -15.707], [1.982, 1.883, -15.673], [-0.767, 6.666, -15.67], [-3.053, 5.351, -13.169], [-0.304, 0.488, -13.109], [-5.884, 10.153, -13.122], [0.524, 4.273, -13.093], [-2.193, 8.987, -13.105], [-1.75, 2.875, -12.8], [-4.541, 7.714, -12.802], [-3.501, 11.363, -12.797], [1.935, 1.948, -12.788], [-0.728, 6.692, -12.594], [-1.585, 2.672, -10.388], [-4.631, 7.949, -10.389], [-3.11, 10.72, -10.371], [1.576, 2.603, -10.368], [-3.068, 5.334, -10.445], [-6.132, 10.659, -10.445], [-9.214, 10.671, -10.44], [-1.48, 7.926, -10.4], [-0.03, 5.414, -10.398], [-3.072, 8.88, -9.889], [0.002, 3.557, -9.889], [-6.148, 8.858, -9.778], [3.059, 3.568, -9.777], [-3.085, 3.56, -9.745], [-4.614, 6.206, -9.745], [-7.671, 11.527, -9.729], [-4.619, 11.567, -9.731], [-1.552, 6.209, -9.681], [0.005, 3.558, -7.896], [-3.069, 8.882, -7.897], [-6.152, 8.874, -7.877], [3.07, 3.555, -7.876], [1.532, 6.218, -7.865], [-4.615, 6.211, -7.866], [-4.613, 11.555, -7.866], [-7.679, 11.538, -7.866], [-1.538, 6.216, -7.835], [-0.0, 1.783, -7.27], [-4.609, 9.764, -7.27], [-1.543, 9.762, -7.254], [1.531, 4.44, -7.254], [-1.533, 4.431, -7.253], [-3.082, 7.113, -7.253], [-7.681, 9.765, -7.243], [3.079, 1.785, -7.243], [0.004, 7.107, -7.232], [-0.001, 1.78, -5.359], [-7.685, 9.767, -5.352], [-6.149, 12.435, -5.352], [-6.156, 7.102, -5.354], [-4.611, 9.764, -5.359], [0.004, 7.106, -5.344], [-3.079, 7.11, -5.351], [1.534, 4.438, -5.353], [-1.534, 4.434, -5.351], [1.537, 0.89, -4.728], [-6.149, 8.878, -4.726], [-4.612, 11.541, -4.728], [-4.614, 6.218, -4.724], [-3.076, 8.881, -4.723], [-3.074, 3.551, -4.724], [-1.539, 6.215, -4.728], [3.076, 3.556, -4.726], [0.001, 3.551, -4.723], [1.538, 0.888, -2.832], [-6.152, 8.879, -2.832], [-4.614, 11.543, -2.832], [-4.614, 6.215, -2.832], [-3.076, 8.879, -2.832], [-3.076, 3.552, -2.832], [-1.538, 6.215, -2.832], [3.076, 3.552, -2.832], [0.0, 3.552, -2.832], [-6.152, 10.655, -2.209], [-4.614, 7.991, -2.209], [-3.076, 10.655, -2.209], [-3.076, 5.327, -2.209], [-1.538, 7.991, -2.209], [-1.538, 2.664, -2.209], [0.0, 5.327, -2.209], [0.0, 0.0, -2.209], [1.538, 2.664, -2.209], [-6.152, 10.655, -0.315], [-4.614, 7.991, -0.315], [-3.076, 10.655, -0.315], [-3.076, 5.327, -0.315], [-1.538, 7.991, -0.315], [-1.538, 2.664, -0.315], [0.0, 5.327, -0.315], [0.0, 0.0, -0.315], [1.538, 2.664, -0.315], [1.538, 0.888, 0.315], [-6.152, 8.879, 0.315], [-4.614, 11.543, 0.315], [-4.614, 6.215, 0.315], [-3.076, 8.879, 0.315], [-3.076, 3.552, 0.315], [-1.538, 6.215, 0.315], [3.076, 3.552, 0.315], [0.0, 3.552, 0.315], [1.538, 0.888, 2.203], [-6.152, 8.879, 2.203], [-4.614, 11.543, 2.203], [-4.614, 6.215, 2.203], [-3.076, 8.879, 2.203], [-3.076, 3.552, 2.203], [-1.538, 6.215, 2.203], [3.076, 3.552, 2.203], [0.0, 3.552, 2.203], [0.0, 1.776, 2.826], [-7.69, 9.767, 2.826], [-6.152, 12.431, 2.826], [-6.152, 7.103, 2.826], [-4.614, 9.767, 2.826], [0.0, 7.103, 2.826], [-3.076, 7.103, 2.826], [1.538, 4.44, 2.826], [-1.538, 4.44, 2.826], [0.001, 1.775, 4.722], [-7.689, 9.765, 4.726], [-6.15, 12.429, 4.725], [-6.154, 7.104, 4.727], [-4.614, 9.767, 4.732], [0.0, 7.105, 4.722], [-3.076, 7.105, 4.725], [1.537, 4.441, 4.723], [-1.537, 4.438, 4.723], [1.537, 0.886, 5.35], [-6.153, 8.878, 5.355], [-4.614, 11.546, 5.358], [-4.616, 6.215, 5.35], [-3.073, 8.878, 5.358], [-3.076, 3.555, 5.349], [-1.537, 6.215, 5.345], [3.076, 3.552, 5.344], [0.003, 3.55, 5.349], [3.075, 3.562, 7.233], [-1.53, 6.21, 7.233], [-7.681, 11.543, 7.242], [-4.609, 6.223, 7.243], [-0.0, 3.549, 7.243], [1.536, 6.216, 7.243], [-6.16, 8.875, 7.258], [-3.08, 8.881, 7.26], [-4.614, 11.539, 7.26], [-0.008, 0.02, 7.862], [-4.616, 7.989, 7.863], [-1.541, 2.664, 7.852], [-1.526, 7.975, 7.864], [-3.072, 5.34, 7.857], [1.551, 2.66, 7.856], [-6.154, 10.655, 7.862], [-0.002, 5.325, 7.853], [-3.082, 10.651, 7.882], [-1.54, 7.994, 9.762], [-4.614, 13.316, 9.759], [1.518, 2.678, 9.753], [-3.074, 5.302, 9.754], [-1.542, 2.716, 9.76], [0.044, 5.298, 9.76], [-4.623, 8.03, 9.778], [-6.122, 10.628, 9.777], [-3.071, 10.66, 9.823], [0.009, 3.536, 10.347], [-3.085, 3.568, 10.349], [-4.629, 11.573, 10.361], [-3.059, 8.854, 10.363], [-4.611, 6.228, 10.344], [-7.678, 11.538, 10.345], [-6.148, 8.881, 10.387], [3.048, 3.59, 10.402], [-1.52, 6.171, 10.406], [-4.824, 6.383, 12.384], [-7.644, 11.263, 12.385], [2.631, 4.139, 12.391], [-1.245, 5.525, 12.392], [-5.236, 12.411, 12.498], [-2.625, 7.892, 12.502], [-3.396, 3.932, 12.523], [0.179, 3.065, 12.516], [-6.222, 8.828, 12.614], [-3.926, 10.156, 12.782], [-1.134, 5.412, 15.296], [2.593, 4.284, 15.325], [-7.587, 11.254, 15.341], [-4.8, 6.427, 15.355], [0.254, 3.008, 15.263], [-3.411, 4.027, 15.271], [-2.504, 7.779, 15.297], [-5.271, 12.571, 15.301], [-6.197, 8.839, 15.369], [-3.89, 10.173, 15.439], [-6.187, 8.839, 18.078], [-2.501, 7.78, 18.034], [0.263, 2.996, 18.016], [-5.278, 12.58, 18.051], [-3.412, 4.027, 18.04], [-4.799, 6.435, 18.063], [-1.119, 5.383, 18.038], [-7.581, 11.243, 18.059], [-3.887, 10.181, 18.134], [2.577, 4.316, 18.056]]}}, {"contact_face": "(111)", "contact_strains_percent": [5.1, 5.1], "area_angstrom2": 57.4, "formula": "C63As20Sc20Si63", "electron_barrier_eV": 2.42, "hole_barrier_eV": 0.71, "interface_energy_J_per_m2": 1.98, "rough_electron_barrier_at_the_opposite_face_eV": 0.73, "k_mesh": [4, 4, 1], "largest_force_eV_per_angstrom": 0.074, "relaxation_settled": true, "thickest_mixed_layer_angstrom": 0.0, "contact_atoms": 40, "contact_atoms_over_3.6_angstrom_from_the_semiconductors": 29, "structure_from_the_learned_potential": {"lattice_angstrom": [[6.152, 5.327, 0.0], [-7.689, 2.664, 0.0], [3.058, -0.014, 38.46]], "species": ["As", "As", "As", "As", "Sc", "Sc", "Sc", "Sc", "As", "As", "As", "As", "Si", "Si", "Si", "Si", "Si", "Si", "Si", "C", "C", "C", "C", "C", "C", "C", "Si", "Si", "Si", "Si", "Si", "Si", "Si", "C", "C", "C", "C", "C", "C", "C", "Si", "Si", "Si", "Si", "Si", "Si", "Si", "C", "C", "C", "C", "C", "C", "C", "Si", "Si", "Si", "Si", "Si", "Si", "Si", "C", "C", "C", "C", "C", "C", "C", "Si", "Si", "Si", "Si", "Si", "Si", "Si", "C", "C", "C", "C", "C", "C", "C", "Si", "Si", "Si", "Si", "Si", "Si", "Si", "C", "C", "C", "C", "C", "C", "C", "Si", "Si", "Si", "Si", "Si", "Si", "Si", "C", "C", "C", "C", "C", "C", "C", "Si", "Si", "Si", "Si", "Si", "Si", "Si", "C", "C", "C", "C", "C", "C", "C", "Si", "Si", "Si", "Si", "Si", "Si", "Si", "C", "C", "C", "C", "C", "C", "C", "Sc", "Sc", "Sc", "Sc", "As", "As", "As", "As", "Sc", "Sc", "Sc", "Sc", "As", "As", "As", "As", "Sc", "Sc", "Sc", "Sc", "As", "As", "As", "As", "Sc", "Sc", "Sc", "Sc"], "cartesian_positions_angstrom": [[-3.871, 3.128, -15.547], [-0.763, 5.742, -15.546], [3.108, 4.464, -15.546], [0.005, 1.779, -15.502], [1.543, 6.221, -14.137], [-1.577, 3.504, -13.996], [5.45, 4.872, -13.994], [2.289, 2.289, -13.994], [-3.074, 5.328, -12.734], [0.698, 4.127, -12.457], [-6.002, 2.669, -12.457], [-2.376, 1.209, -12.454], [-3.074, 5.331, -10.461], [3.145, 5.423, -10.404], [-4.726, 2.68, -10.405], [0.048, 5.227, -10.406], [-1.588, 2.573, -10.398], [1.483, 2.758, -10.398], [-7.582, 2.67, -10.396], [-3.12, 3.53, -9.853], [3.077, 3.606, -9.852], [-1.494, 6.191, -9.853], [1.539, 6.219, -9.798], [-0.074, 3.509, -9.698], [-1.46, 0.851, -9.694], [-6.154, 3.643, -9.696], [-3.088, 3.546, -7.901], [3.076, 3.568, -7.901], [-1.525, 6.21, -7.9], [1.538, 6.218, -7.88], [-0.027, 3.534, -7.826], [-1.506, 0.876, -7.824], [-6.156, 3.587, -7.826], [1.531, 4.438, -7.27], [-3.069, 1.773, -7.269], [0.001, 7.113, -7.269], [-1.558, 4.443, -7.266], [4.622, 4.423, -7.265], [-4.603, 4.458, -7.265], [-0.0, 1.778, -7.197], [0.001, 1.778, -5.322], [1.54, 4.442, -5.356], [-4.607, 4.448, -5.354], [4.618, 4.432, -5.354], [-3.076, 1.778, -5.356], [-1.545, 4.443, -5.355], [0.001, 7.104, -5.356], [-6.145, 3.552, -4.723], [3.077, 3.555, -4.726], [-3.077, 3.552, -4.726], [-1.535, 6.215, -4.726], [-1.54, 0.884, -4.723], [-0.002, 3.558, -4.723], [1.539, 6.217, -4.73], [-6.152, 3.552, -2.832], [3.076, 3.552, -2.832], [-3.076, 3.552, -2.832], [-1.538, 6.215, -2.832], [-1.538, 0.888, -2.832], [0.0, 3.552, -2.832], [1.538, 6.215, -2.832], [-4.614, 2.664, -2.209], [-3.076, 5.327, -2.209], [-1.538, 2.664, -2.209], [0.0, 5.327, -2.209], [0.0, 0.0, -2.209], [1.538, 2.664, -2.209], [3.076, 5.327, -2.209], [-4.614, 2.664, -0.315], [-3.076, 5.327, -0.315], [-1.538, 2.664, -0.315], [0.0, 5.327, -0.315], [0.0, 0.0, -0.315], [1.538, 2.664, -0.315], [3.076, 5.327, -0.315], [-6.152, 3.552, 0.315], [3.076, 3.552, 0.315], [-3.076, 3.552, 0.315], [-1.538, 6.215, 0.315], [-1.538, 0.888, 0.315], [0.0, 3.552, 0.315], [1.538, 6.215, 0.315], [-6.152, 3.552, 2.203], [3.076, 3.552, 2.203], [-3.076, 3.552, 2.203], [-1.538, 6.215, 2.203], [-1.538, 0.888, 2.203], [0.0, 3.552, 2.203], [1.538, 6.215, 2.203], [0.0, 1.776, 2.826], [1.538, 4.44, 2.826], [-4.614, 4.44, 2.826], [4.614, 4.44, 2.826], [-3.076, 1.776, 2.826], [-1.538, 4.44, 2.826], [0.0, 7.103, 2.826], [-0.002, 1.774, 4.724], [1.539, 4.436, 4.724], [-4.613, 4.439, 4.734], [4.614, 4.441, 4.725], [-3.073, 1.774, 4.725], [-1.54, 4.44, 4.725], [0.002, 7.105, 4.725], [-6.158, 3.551, 5.357], [3.078, 3.556, 5.357], [-3.072, 3.546, 5.357], [-1.537, 6.219, 5.347], [-1.538, 0.887, 5.36], [-0.004, 3.55, 5.347], [1.541, 6.212, 5.347], [1.545, 6.221, 7.239], [-1.549, 6.214, 7.239], [0.003, 3.538, 7.239], [-1.538, 0.885, 7.261], [-3.073, 3.538, 7.258], [3.084, 3.557, 7.259], [-6.165, 3.552, 7.259], [0.0, 5.324, 7.822], [-4.626, 2.66, 7.842], [-3.07, 5.315, 7.844], [1.543, 2.671, 7.844], [3.077, 5.345, 7.884], [6.133, 5.315, 7.886], [-1.522, 2.65, 7.885], [0.001, 5.324, 9.697], [-4.681, 2.678, 9.758], [-3.057, 5.26, 9.761], [1.585, 2.709, 9.762], [-1.496, 2.682, 9.817], [3.039, 5.352, 9.817], [-1.545, 7.938, 9.819], [3.123, 3.559, 10.337], [-6.185, 3.582, 10.339], [-3.092, 3.504, 10.338], [-1.541, 6.148, 10.43], [1.488, 6.248, 10.432], [0.056, 3.576, 10.432], [-1.538, 0.886, 10.582], [-3.184, 2.221, 12.084], [0.431, 1.633, 12.085], [4.241, 4.103, 12.116], [-0.012, 5.321, 12.254], [-4.619, 4.433, 13.559], [-1.41, 7.206, 13.76], [-0.94, 3.165, 13.761], [2.326, 5.592, 13.76], [-5.324, 2.292, 15.213], [1.573, 3.446, 15.211], [-2.408, 4.894, 15.22], [-1.54, 0.881, 15.257], [-0.006, 5.32, 16.742], [3.829, 3.99, 16.785], [-3.078, 2.664, 16.783], [0.766, 1.317, 16.782], [-4.62, 4.431, 18.304], [-0.766, 3.12, 18.288], [-1.531, 7.076, 18.289], [2.277, 5.762, 18.288], [-2.318, 4.873, 19.852], [1.531, 3.544, 19.852], [-5.394, 2.214, 19.852], [-1.547, 0.88, 19.828], [0.754, 1.327, 21.359], [-3.088, 2.648, 21.359], [3.842, 3.989, 21.359], [-0.01, 5.318, 21.363]]}, "structure_relaxed_in_r2scan": {"lattice_angstrom": [[6.152, 5.327, 0.0], [-7.689, 2.664, 0.0], [3.052, -0.006, 38.419]], "species": ["As", "As", "As", "As", "Sc", "Sc", "Sc", "Sc", "As", "As", "As", "As", "Si", "Si", "Si", "Si", "Si", "Si", "Si", "C", "C", "C", "C", "C", "C", "C", "Si", "Si", "Si", "Si", "Si", "Si", "Si", "C", "C", "C", "C", "C", "C", "C", "Si", "Si", "Si", "Si", "Si", "Si", "Si", "C", "C", "C", "C", "C", "C", "C", "Si", "Si", "Si", "Si", "Si", "Si", "Si", "C", "C", "C", "C", "C", "C", "C", "Si", "Si", "Si", "Si", "Si", "Si", "Si", "C", "C", "C", "C", "C", "C", "C", "Si", "Si", "Si", "Si", "Si", "Si", "Si", "C", "C", "C", "C", "C", "C", "C", "Si", "Si", "Si", "Si", "Si", "Si", "Si", "C", "C", "C", "C", "C", "C", "C", "Si", "Si", "Si", "Si", "Si", "Si", "Si", "C", "C", "C", "C", "C", "C", "C", "Si", "Si", "Si", "Si", "Si", "Si", "Si", "C", "C", "C", "C", "C", "C", "C", "Sc", "Sc", "Sc", "Sc", "As", "As", "As", "As", "Sc", "Sc", "Sc", "Sc", "As", "As", "As", "As", "Sc", "Sc", "Sc", "Sc", "As", "As", "As", "As", "Sc", "Sc", "Sc", "Sc"], "cartesian_positions_angstrom": [[-3.851, 3.116, -15.543], [-0.767, 5.749, -15.543], [3.11, 4.445, -15.547], [0.011, 1.777, -15.478], [1.546, 6.204, -14.161], [-1.548, 3.555, -14.048], [5.405, 4.87, -14.04], [2.331, 2.229, -14.052], [-3.069, 5.327, -12.726], [0.717, 4.119, -12.444], [-6.0, 2.645, -12.46], [-2.392, 1.217, -12.447], [-3.078, 5.329, -10.455], [3.137, 5.422, -10.403], [-4.725, 2.672, -10.41], [0.047, 5.228, -10.403], [-1.59, 2.578, -10.405], [1.487, 2.758, -10.404], [-7.591, 2.664, -10.41], [-3.12, 3.531, -9.848], [3.078, 3.603, -9.845], [-1.499, 6.191, -9.847], [1.536, 6.217, -9.786], [-0.074, 3.502, -9.698], [-1.457, 0.852, -9.7], [-6.161, 3.643, -9.708], [-3.09, 3.544, -7.905], [3.074, 3.57, -7.904], [-1.524, 6.21, -7.905], [1.537, 6.217, -7.885], [-0.03, 3.528, -7.831], [-1.502, 0.876, -7.832], [-6.16, 3.592, -7.836], [1.528, 4.439, -7.268], [-3.069, 1.771, -7.269], [0.001, 7.115, -7.27], [-1.558, 4.442, -7.263], [4.622, 4.424, -7.264], [-4.605, 4.457, -7.266], [-0.001, 1.777, -7.191], [-0.0, 1.777, -5.322], [1.537, 4.441, -5.358], [-4.608, 4.447, -5.356], [4.616, 4.432, -5.356], [-3.076, 1.777, -5.358], [-1.548, 4.443, -5.355], [-0.0, 7.105, -5.358], [-6.145, 3.552, -4.727], [3.074, 3.554, -4.731], [-3.078, 3.551, -4.731], [-1.536, 6.216, -4.731], [-1.542, 0.883, -4.727], [-0.004, 3.559, -4.727], [1.537, 6.216, -4.736], [-6.152, 3.552, -2.832], [3.076, 3.552, -2.832], [-3.076, 3.552, -2.832], [-1.538, 6.215, -2.832], [-1.538, 0.888, -2.832], [0.0, 3.552, -2.832], [1.538, 6.215, -2.832], [-4.614, 2.664, -2.209], [-3.076, 5.327, -2.209], [-1.538, 2.664, -2.209], [0.0, 5.327, -2.209], [0.0, 0.0, -2.209], [1.538, 2.664, -2.209], [3.076, 5.327, -2.209], [-4.614, 2.664, -0.315], [-3.076, 5.327, -0.315], [-1.538, 2.664, -0.315], [0.0, 5.327, -0.315], [0.0, 0.0, -0.315], [1.538, 2.664, -0.315], [3.076, 5.327, -0.315], [-6.152, 3.552, 0.315], [3.076, 3.552, 0.315], [-3.076, 3.552, 0.315], [-1.538, 6.215, 0.315], [-1.538, 0.888, 0.315], [0.0, 3.552, 0.315], [1.538, 6.215, 0.315], [-6.152, 3.552, 2.203], [3.076, 3.552, 2.203], [-3.076, 3.552, 2.203], [-1.538, 6.215, 2.203], [-1.538, 0.888, 2.203], [0.0, 3.552, 2.203], [1.538, 6.215, 2.203], [0.0, 1.776, 2.826], [1.538, 4.44, 2.826], [-4.614, 4.44, 2.826], [4.614, 4.44, 2.826], [-3.076, 1.776, 2.826], [-1.538, 4.44, 2.826], [0.0, 7.103, 2.826], [-0.002, 1.774, 4.728], [1.538, 4.438, 4.728], [-4.614, 4.439, 4.736], [4.613, 4.44, 4.728], [-3.075, 1.774, 4.728], [-1.54, 4.439, 4.728], [0.0, 7.104, 4.728], [-6.157, 3.55, 5.354], [3.077, 3.556, 5.354], [-3.073, 3.546, 5.354], [-1.538, 6.217, 5.347], [-1.539, 0.886, 5.354], [-0.003, 3.55, 5.347], [1.539, 6.212, 5.347], [1.542, 6.222, 7.241], [-1.549, 6.214, 7.241], [0.004, 3.541, 7.241], [-1.539, 0.886, 7.257], [-3.073, 3.539, 7.257], [3.083, 3.558, 7.257], [-6.164, 3.553, 7.257], [-0.001, 5.325, 7.835], [-4.626, 2.66, 7.846], [-3.07, 5.316, 7.846], [1.541, 2.673, 7.847], [3.077, 5.347, 7.883], [6.131, 5.317, 7.883], [-1.522, 2.649, 7.883], [-0.0, 5.326, 9.703], [-4.678, 2.679, 9.75], [-3.06, 5.263, 9.751], [1.582, 2.707, 9.752], [-1.504, 2.685, 9.806], [3.039, 5.343, 9.806], [-1.538, 7.946, 9.806], [3.115, 3.556, 10.34], [-6.18, 3.58, 10.34], [-3.092, 3.511, 10.34], [-1.544, 6.161, 10.444], [1.495, 6.243, 10.446], [0.046, 3.572, 10.445], [-1.54, 0.886, 10.587], [-3.196, 2.177, 12.036], [0.414, 1.66, 12.045], [4.305, 4.116, 12.052], [-0.005, 5.322, 12.251], [-4.607, 4.436, 13.57], [-1.406, 7.205, 13.785], [-0.92, 3.162, 13.788], [2.327, 5.607, 13.792], [-5.298, 2.284, 15.19], [1.55, 3.44, 15.192], [-2.401, 4.919, 15.198], [-1.544, 0.882, 15.248], [-0.005, 5.323, 16.758], [3.828, 3.989, 16.793], [-3.07, 2.671, 16.792], [0.771, 1.314, 16.794], [-4.624, 4.432, 18.282], [-0.762, 3.118, 18.259], [-1.538, 7.078, 18.257], [2.276, 5.767, 18.259], [-2.319, 4.873, 19.839], [1.535, 3.544, 19.838], [-5.393, 2.215, 19.84], [-1.548, 0.882, 19.826], [0.753, 1.325, 21.315], [-3.088, 2.655, 21.312], [3.838, 3.989, 21.311], [-0.012, 5.317, 21.301]]}}, {"contact_face": "(110)", "contact_strains_percent": [5.9, -2.7], "area_angstrom2": 65.5, "formula": "C72As21Sc21Si72", "electron_barrier_eV": 2.74, "hole_barrier_eV": 0.4, "interface_energy_J_per_m2": 2.3, "rough_electron_barrier_at_the_opposite_face_eV": 1.73, "k_mesh": [6, 2, 1], "largest_force_eV_per_angstrom": 0.117, "relaxation_settled": true, "thickest_mixed_layer_angstrom": 0.0, "contact_atoms": 42, "contact_atoms_over_3.6_angstrom_from_the_semiconductors": 29, "structure_from_the_learned_potential": {"lattice_angstrom": [[4.614, 2.664, 0.0], [-6.152, 10.655, 0.0], [2.472, -0.933, 36.579]], "species": ["As", "As", "Sc", "Sc", "As", "Sc", "Sc", "Sc", "Sc", "As", "As", "As", "Si", "Si", "Si", "Si", "Si", "Si", "Si", "Si", "C", "C", "C", "C", "C", "C", "C", "C", "Si", "Si", "Si", "Si", "Si", "Si", "Si", "Si", "C", "C", "C", "C", "C", "C", "C", "C", "Si", "Si", "Si", "Si", "Si", "Si", "Si", "Si", "C", "C", "C", "C", "C", "C", "C", "C", "Si", "Si", "Si", "Si", "Si", "Si", "Si", "Si", "C", "C", "C", "C", "C", "C", "C", "C", "Si", "Si", "Si", "Si", "Si", "Si", "Si", "Si", "C", "C", "C", "C", "C", "C", "C", "C", "Si", "Si", "Si", "Si", "Si", "Si", "Si", "Si", "C", "C", "C", "C", "C", "C", "C", "C", "Si", "Si", "Si", "Si", "Si", "Si", "Si", "Si", "C", "C", "C", "C", "C", "C", "C", "C", "Si", "Si", "Si", "Si", "Si", "Si", "Si", "Si", "C", "C", "C", "C", "C", "C", "C", "C", "Si", "Si", "Si", "Si", "Si", "Si", "Si", "Si", "C", "C", "C", "C", "C", "C", "C", "C", "As", "As", "Sc", "Sc", "Sc", "As", "Sc", "As", "Sc", "Sc", "As", "As", "Sc", "Sc", "Sc", "As", "As", "As", "Sc", "Sc", "Sc", "As", "As", "As", "Sc", "Sc", "Sc", "As", "As", "As"], "cartesian_positions_angstrom": [[-1.769, 8.361, -14.856], [0.196, 4.954, -14.844], [0.518, 9.726, -14.776], [2.521, 6.253, -14.755], [-3.853, 11.976, -14.572], [-1.554, 13.322, -14.458], [1.143, 3.308, -13.013], [-2.717, 10.005, -13.02], [-0.857, 6.615, -12.947], [1.46, 7.956, -12.812], [-0.383, 11.314, -12.667], [3.442, 4.675, -12.668], [-1.558, 8.037, -10.502], [0.025, 5.296, -10.5], [-3.073, 5.334, -10.457], [-4.646, 8.064, -10.38], [-1.493, 2.604, -10.379], [1.553, 2.656, -10.388], [-3.078, 10.676, -10.392], [-1.546, 13.314, -10.28], [-1.528, 6.227, -9.854], [1.568, 6.203, -9.841], [0.002, 8.916, -9.84], [-3.084, 8.885, -9.758], [-0.001, 3.548, -9.76], [-4.626, 11.539, -9.73], [-1.555, 11.558, -9.679], [3.08, 3.532, -9.681], [-1.533, 6.221, -7.932], [1.546, 6.218, -7.916], [0.002, 8.887, -7.916], [-3.074, 8.88, -7.874], [-0.0, 3.557, -7.875], [-4.623, 11.54, -7.84], [-1.543, 11.547, -7.813], [3.075, 3.549, -7.814], [0.003, 7.107, -7.303], [-3.072, 7.099, -7.28], [-1.541, 4.45, -7.278], [-1.532, 9.759, -7.255], [1.532, 4.453, -7.255], [-4.61, 9.767, -7.23], [-0.0, 1.784, -7.23], [-3.087, 12.428, -7.217], [-3.078, 12.43, -5.329], [0.001, 1.783, -5.339], [-1.533, 9.76, -5.353], [-4.609, 9.767, -5.339], [-0.001, 7.106, -5.378], [-3.073, 7.099, -5.37], [1.533, 4.45, -5.353], [-1.542, 4.446, -5.369], [-1.535, 11.538, -4.718], [1.536, 0.888, -4.711], [0.005, 8.876, -4.732], [-3.072, 8.873, -4.724], [1.534, 6.224, -4.732], [-1.536, 6.218, -4.735], [3.072, 3.558, -4.719], [-0.004, 3.561, -4.724], [-1.538, 11.543, -2.832], [1.538, 0.888, -2.832], [0.0, 8.879, -2.832], [-3.076, 8.879, -2.832], [1.538, 6.215, -2.832], [-1.538, 6.215, -2.832], [3.076, 3.552, -2.832], [0.0, 3.552, -2.832], [0.0, 10.655, -2.209], [-3.076, 10.655, -2.209], [-3.076, 5.327, -2.209], [-1.538, 7.991, -2.209], [-1.538, 2.664, -2.209], [0.0, 5.327, -2.209], [0.0, 0.0, -2.209], [1.538, 2.664, -2.209], [0.0, 10.655, -0.315], [-3.076, 10.655, -0.315], [-3.076, 5.327, -0.315], [-1.538, 7.991, -0.315], [-1.538, 2.664, -0.315], [0.0, 5.327, -0.315], [0.0, 0.0, -0.315], [1.538, 2.664, -0.315], [-1.538, 11.543, 0.315], [1.538, 0.888, 0.315], [0.0, 8.879, 0.315], [-3.076, 8.879, 0.315], [1.538, 6.215, 0.315], [-1.538, 6.215, 0.315], [3.076, 3.552, 0.315], [0.0, 3.552, 0.315], [-1.538, 11.543, 2.203], [1.538, 0.888, 2.203], [0.0, 8.879, 2.203], [-3.076, 8.879, 2.203], [1.538, 6.215, 2.203], [-1.538, 6.215, 2.203], [3.076, 3.552, 2.203], [0.0, 3.552, 2.203], [-3.076, 12.431, 2.826], [0.0, 1.776, 2.826], [-1.538, 9.767, 2.826], [-4.614, 9.767, 2.826], [0.0, 7.103, 2.826], [-3.076, 7.103, 2.826], [1.538, 4.44, 2.826], [-1.538, 4.44, 2.826], [-3.078, 12.428, 4.726], [-0.0, 1.775, 4.729], [-1.536, 9.765, 4.727], [-4.614, 9.766, 4.729], [0.0, 7.103, 4.727], [-3.076, 7.102, 4.726], [1.538, 4.442, 4.727], [-1.538, 4.439, 4.726], [-1.543, 11.544, 5.355], [1.537, 0.886, 5.364], [0.001, 8.879, 5.352], [-3.076, 8.882, 5.352], [1.539, 6.215, 5.352], [-1.539, 6.213, 5.344], [3.075, 3.545, 5.354], [0.004, 3.548, 5.352], [3.074, 3.544, 7.25], [-1.543, 11.54, 7.252], [-3.073, 8.878, 7.25], [0.002, 3.551, 7.248], [-4.61, 11.542, 7.265], [-1.547, 6.208, 7.245], [0.003, 8.869, 7.258], [1.533, 6.22, 7.257], [-0.006, 5.324, 7.842], [-1.541, 7.983, 7.843], [-1.533, 2.648, 7.841], [-4.622, 7.999, 7.843], [-0.0, -0.003, 7.876], [-3.073, 5.326, 7.87], [1.54, 2.66, 7.897], [-3.076, 10.654, 7.898], [3.072, 5.298, 9.737], [-0.024, 10.66, 9.742], [-1.503, 7.95, 9.759], [-0.015, 5.372, 9.756], [-0.0, -0.004, 9.779], [1.569, 2.695, 9.82], [-3.029, 10.659, 9.821], [-3.073, 5.325, 9.831], [-0.01, 3.567, 10.322], [-3.063, 8.857, 10.326], [1.55, 6.19, 10.331], [-0.012, 8.895, 10.335], [-1.535, 6.212, 10.411], [1.554, 0.893, 10.406], [-1.528, 11.547, 10.479], [3.087, 3.553, 10.48], [-0.318, 3.853, 12.264], [-2.965, 8.447, 12.271], [3.676, 2.115, 12.316], [1.877, 5.361, 12.335], [-0.555, 9.58, 12.347], [1.384, 0.794, 12.416], [-1.614, 6.161, 12.696], [0.684, 7.493, 13.794], [-3.739, 9.807, 14.369], [0.476, 2.506, 14.358], [2.777, 3.846, 14.364], [-1.428, 11.131, 14.371], [-0.329, 9.214, 16.012], [3.745, 2.158, 16.244], [1.655, 5.781, 15.985], [-0.601, 4.36, 16.06], [-2.685, 7.967, 16.091], [1.439, 0.824, 16.262], [-3.666, 9.668, 18.125], [0.39, 2.642, 18.056], [-1.643, 6.161, 17.855], [0.654, 7.51, 17.926], [-1.367, 11.013, 18.094], [2.712, 3.948, 18.049], [3.757, 2.133, 19.953], [1.68, 5.731, 19.814], [-0.367, 9.276, 19.915], [-2.679, 7.955, 20.036], [1.457, 0.791, 20.072], [-0.634, 4.412, 19.901]]}, "structure_relaxed_in_r2scan": {"lattice_angstrom": [[4.614, 2.664, 0.0], [-6.152, 10.655, 0.0], [2.548, -0.884, 36.578]], "species": ["As", "As", "Sc", "Sc", "As", "Sc", "Sc", "Sc", "Sc", "As", "As", "As", "Si", "Si", "Si", "Si", "Si", "Si", "Si", "Si", "C", "C", "C", "C", "C", "C", "C", "C", "Si", "Si", "Si", "Si", "Si", "Si", "Si", "Si", "C", "C", "C", "C", "C", "C", "C", "C", "Si", "Si", "Si", "Si", "Si", "Si", "Si", "Si", "C", "C", "C", "C", "C", "C", "C", "C", "Si", "Si", "Si", "Si", "Si", "Si", "Si", "Si", "C", "C", "C", "C", "C", "C", "C", "C", "Si", "Si", "Si", "Si", "Si", "Si", "Si", "Si", "C", "C", "C", "C", "C", "C", "C", "C", "Si", "Si", "Si", "Si", "Si", "Si", "Si", "Si", "C", "C", "C", "C", "C", "C", "C", "C", "Si", "Si", "Si", "Si", "Si", "Si", "Si", "Si", "C", "C", "C", "C", "C", "C", "C", "C", "Si", "Si", "Si", "Si", "Si", "Si", "Si", "Si", "C", "C", "C", "C", "C", "C", "C", "C", "Si", "Si", "Si", "Si", "Si", "Si", "Si", "Si", "C", "C", "C", "C", "C", "C", "C", "C", "As", "As", "Sc", "Sc", "Sc", "As", "Sc", "As", "Sc", "Sc", "As", "As", "Sc", "Sc", "Sc", "As", "As", "As", "Sc", "Sc", "Sc", "As", "As", "As", "Sc", "Sc", "Sc", "As", "As", "As"], "cartesian_positions_angstrom": [[-1.825, 8.319, -14.842], [0.132, 4.926, -14.828], [0.465, 9.675, -14.749], [2.448, 6.234, -14.728], [-3.913, 11.94, -14.579], [-1.608, 13.273, -14.536], [1.096, 3.261, -13.013], [-2.78, 9.982, -13.017], [-0.945, 6.563, -12.888], [1.372, 7.907, -12.815], [-0.449, 11.292, -12.686], [3.397, 4.623, -12.688], [-1.571, 8.038, -10.512], [0.02, 5.278, -10.512], [-3.077, 5.327, -10.436], [-4.637, 8.05, -10.375], [-1.498, 2.616, -10.377], [1.537, 2.66, -10.427], [-3.08, 10.656, -10.428], [-1.54, 13.317, -10.104], [-1.531, 6.222, -9.854], [1.559, 6.198, -9.84], [-0.003, 8.907, -9.84], [-3.094, 8.883, -9.75], [-0.005, 3.535, -9.75], [-4.616, 11.542, -9.742], [-1.558, 11.543, -9.692], [3.068, 3.535, -9.693], [-1.532, 6.22, -7.933], [1.547, 6.211, -7.918], [0.001, 8.893, -7.918], [-3.082, 8.873, -7.875], [-0.01, 3.55, -7.875], [-4.616, 11.542, -7.83], [-1.545, 11.536, -7.809], [3.067, 3.549, -7.81], [0.006, 7.11, -7.31], [-3.07, 7.096, -7.271], [-1.544, 4.449, -7.272], [-1.54, 9.753, -7.251], [1.526, 4.446, -7.254], [-4.616, 9.766, -7.224], [-0.002, 1.776, -7.225], [-3.081, 12.428, -7.214], [-3.084, 12.428, -5.325], [-0.002, 1.782, -5.336], [-1.534, 9.757, -5.349], [-4.61, 9.763, -5.335], [0.002, 7.103, -5.384], [-3.072, 7.096, -5.366], [1.53, 4.449, -5.351], [-1.541, 4.448, -5.367], [-1.54, 11.537, -4.721], [1.532, 0.885, -4.712], [0.004, 8.872, -4.733], [-3.072, 8.872, -4.725], [1.537, 6.222, -4.733], [-1.531, 6.22, -4.734], [3.069, 3.555, -4.721], [-0.005, 3.558, -4.725], [-1.538, 11.543, -2.832], [1.538, 0.888, -2.832], [0.0, 8.879, -2.832], [-3.076, 8.879, -2.832], [1.538, 6.215, -2.832], [-1.538, 6.215, -2.832], [3.076, 3.552, -2.832], [0.0, 3.552, -2.832], [0.0, 10.655, -2.209], [-3.076, 10.655, -2.209], [-3.076, 5.327, -2.209], [-1.538, 7.991, -2.209], [-1.538, 2.664, -2.209], [0.0, 5.327, -2.209], [0.0, 0.0, -2.209], [1.538, 2.664, -2.209], [0.0, 10.655, -0.315], [-3.076, 10.655, -0.315], [-3.076, 5.327, -0.315], [-1.538, 7.991, -0.315], [-1.538, 2.664, -0.315], [0.0, 5.327, -0.315], [0.0, 0.0, -0.315], [1.538, 2.664, -0.315], [-1.538, 11.543, 0.315], [1.538, 0.888, 0.315], [0.0, 8.879, 0.315], [-3.076, 8.879, 0.315], [1.538, 6.215, 0.315], [-1.538, 6.215, 0.315], [3.076, 3.552, 0.315], [0.0, 3.552, 0.315], [-1.538, 11.543, 2.203], [1.538, 0.888, 2.203], [0.0, 8.879, 2.203], [-3.076, 8.879, 2.203], [1.538, 6.215, 2.203], [-1.538, 6.215, 2.203], [3.076, 3.552, 2.203], [0.0, 3.552, 2.203], [-3.076, 12.431, 2.826], [0.0, 1.776, 2.826], [-1.538, 9.767, 2.826], [-4.614, 9.767, 2.826], [0.0, 7.103, 2.826], [-3.076, 7.103, 2.826], [1.538, 4.44, 2.826], [-1.538, 4.44, 2.826], [-3.079, 12.429, 4.723], [-0.001, 1.774, 4.726], [-1.536, 9.765, 4.725], [-4.616, 9.766, 4.726], [0.003, 7.105, 4.724], [-3.074, 7.104, 4.724], [1.537, 4.442, 4.725], [-1.536, 4.441, 4.724], [-1.544, 11.544, 5.353], [1.537, 0.887, 5.362], [0.002, 8.882, 5.349], [-3.078, 8.885, 5.351], [1.542, 6.216, 5.349], [-1.537, 6.217, 5.342], [3.074, 3.546, 5.352], [0.004, 3.547, 5.351], [3.073, 3.548, 7.243], [-1.542, 11.542, 7.244], [-3.071, 8.877, 7.245], [0.002, 3.557, 7.244], [-4.61, 11.544, 7.258], [-1.547, 6.211, 7.237], [0.007, 8.873, 7.248], [1.536, 6.223, 7.247], [-0.004, 5.332, 7.844], [-1.535, 7.986, 7.845], [-1.532, 2.651, 7.841], [-4.622, 8.002, 7.842], [-0.002, -0.0, 7.873], [-3.074, 5.328, 7.873], [1.539, 2.662, 7.888], [-3.076, 10.656, 7.888], [3.072, 5.306, 9.73], [-0.021, 10.661, 9.733], [-1.502, 7.961, 9.749], [-0.008, 5.373, 9.749], [0.003, 0.002, 9.767], [1.574, 2.701, 9.801], [-3.025, 10.666, 9.801], [-3.066, 5.333, 9.819], [-0.005, 3.563, 10.312], [-3.068, 8.868, 10.314], [1.552, 6.199, 10.347], [-0.007, 8.899, 10.349], [-1.526, 6.221, 10.405], [1.553, 0.896, 10.398], [-1.526, 11.551, 10.48], [3.089, 3.56, 10.481], [-0.28, 3.829, 12.249], [-2.971, 8.497, 12.25], [3.668, 2.114, 12.285], [1.895, 5.373, 12.34], [-0.537, 9.592, 12.351], [1.377, 0.79, 12.395], [-1.611, 6.168, 12.653], [0.684, 7.497, 13.833], [-3.732, 9.812, 14.408], [0.482, 2.512, 14.404], [2.792, 3.838, 14.388], [-1.428, 11.149, 14.39], [-0.326, 9.245, 16.032], [3.761, 2.163, 16.26], [1.679, 5.773, 16.006], [-0.58, 4.359, 16.101], [-2.678, 7.993, 16.127], [1.455, 0.83, 16.294], [-3.654, 9.684, 18.135], [0.41, 2.646, 18.08], [-1.629, 6.179, 17.899], [0.671, 7.522, 17.942], [-1.355, 11.029, 18.124], [2.73, 3.955, 18.076], [3.761, 2.172, 19.964], [1.698, 5.748, 19.842], [-0.334, 9.266, 19.922], [-2.654, 7.956, 20.03], [1.468, 0.816, 20.068], [-0.616, 4.428, 19.9]]}}, {"contact_face": "(100)", "contact_strains_percent": [-2.7, -6.4], "area_angstrom2": 41.0, "formula": "C45As11Sc14Si46", "electron_barrier_eV": 2.32, "hole_barrier_eV": 0.81, "interface_energy_J_per_m2": 2.0, "rough_electron_barrier_at_the_opposite_face_eV": 1.15, "k_mesh": [6, 4, 1], "largest_force_eV_per_angstrom": 0.109, "relaxation_settled": true, "thickest_mixed_layer_angstrom": 0.0, "contact_atoms": 25, "contact_atoms_over_3.6_angstrom_from_the_semiconductors": 17, "structure_from_the_learned_potential": {"lattice_angstrom": [[4.614, 2.664, 0.0], [-6.152, 5.327, 0.0], [-0.806, 1.288, 35.812]], "species": ["As", "As", "As", "Sc", "Sc", "Sc", "Sc", "Sc", "Sc", "As", "As", "Si", "Si", "Si", "Si", "Si", "Si", "C", "C", "C", "C", "C", "Si", "Si", "Si", "Si", "Si", "C", "C", "C", "C", "C", "Si", "Si", "Si", "Si", "Si", "C", "C", "C", "C", "C", "Si", "Si", "Si", "Si", "Si", "C", "C", "C", "C", "C", "Si", "Si", "Si", "Si", "Si", "C", "C", "C", "C", "C", "Si", "Si", "Si", "Si", "Si", "C", "C", "C", "C", "C", "Si", "Si", "Si", "Si", "Si", "C", "C", "C", "C", "C", "Si", "Si", "Si", "Si", "Si", "C", "C", "C", "C", "C", "Si", "Si", "Si", "Si", "Si", "C", "C", "C", "C", "C", "Sc", "Sc", "As", "As", "As", "Sc", "Sc", "Sc", "Sc", "As", "Sc", "As", "Sc", "As"], "cartesian_positions_angstrom": [[0.009, 5.338, -15.826], [-3.59, 6.213, -15.793], [-1.033, 1.784, -15.795], [1.281, 3.103, -15.773], [-1.291, 7.557, -15.772], [-2.294, 4.009, -15.651], [0.047, 5.357, -13.192], [-1.091, 1.79, -13.148], [-3.616, 6.157, -13.145], [1.247, 3.056, -12.783], [-1.35, 7.548, -12.781], [-2.24, 4.038, -12.48], [1.498, 2.7, -10.421], [-1.53, 7.943, -10.419], [0.0, 5.331, -10.409], [-3.015, 5.254, -10.38], [-1.574, 2.758, -10.382], [-4.602, 6.213, -9.886], [3.077, 3.567, -9.884], [-0.005, 3.554, -9.736], [-1.54, 6.214, -9.734], [-3.096, 3.543, -9.658], [-4.612, 6.215, -7.906], [3.074, 3.558, -7.906], [-0.0, 3.554, -7.855], [-1.538, 6.217, -7.855], [-3.078, 3.553, -7.812], [3.064, 1.784, -7.28], [-0.001, 1.765, -7.281], [1.546, 4.429, -7.247], [-4.621, 4.455, -7.246], [-1.532, 4.445, -7.23], [0.0, 1.772, -5.361], [-4.617, 4.449, -5.347], [-3.081, 7.108, -5.361], [1.542, 4.435, -5.347], [-1.534, 4.443, -5.34], [1.537, 0.894, -4.725], [-3.078, 3.552, -4.725], [-1.542, 6.222, -4.725], [3.079, 3.551, -4.725], [0.002, 3.547, -4.725], [1.538, 0.888, -2.832], [-3.076, 3.552, -2.832], [-1.538, 6.215, -2.832], [3.076, 3.552, -2.832], [0.0, 3.552, -2.832], [-3.076, 5.327, -2.209], [-1.538, 2.664, -2.209], [0.0, 5.327, -2.209], [0.0, 0.0, -2.209], [1.538, 2.664, -2.209], [-3.076, 5.327, -0.315], [-1.538, 2.664, -0.315], [0.0, 5.327, -0.315], [0.0, 0.0, -0.315], [1.538, 2.664, -0.315], [1.538, 0.888, 0.315], [-3.076, 3.552, 0.315], [-1.538, 6.215, 0.315], [3.076, 3.552, 0.315], [0.0, 3.552, 0.315], [1.538, 0.888, 2.203], [-3.076, 3.552, 2.203], [-1.538, 6.215, 2.203], [3.076, 3.552, 2.203], [0.0, 3.552, 2.203], [0.0, 1.776, 2.826], [-4.614, 4.44, 2.826], [-3.076, 7.103, 2.826], [1.538, 4.44, 2.826], [-1.538, 4.44, 2.826], [-0.002, 1.777, 4.726], [-4.613, 4.439, 4.724], [-3.075, 7.101, 4.726], [1.538, 4.437, 4.727], [-1.539, 4.441, 4.725], [1.535, 0.887, 5.352], [-3.076, 3.548, 5.353], [-1.535, 6.216, 5.355], [3.077, 3.546, 5.355], [-0.003, 3.554, 5.355], [1.532, 0.889, 7.244], [-3.076, 3.541, 7.245], [-0.008, 3.558, 7.25], [-1.53, 6.217, 7.25], [3.079, 3.538, 7.25], [-3.072, 5.326, 7.826], [1.526, 2.667, 7.85], [-1.538, 2.648, 7.852], [-0.003, 5.334, 7.883], [-6.144, 5.318, 7.883], [-3.1, 5.311, 9.71], [1.47, 2.696, 9.752], [-1.542, 2.584, 9.756], [-6.094, 5.341, 9.814], [0.043, 5.367, 9.814], [1.572, 0.924, 10.386], [-3.025, 3.56, 10.388], [-0.05, 3.572, 10.389], [3.07, 3.493, 10.389], [-1.572, 6.194, 10.459], [2.963, 1.855, 11.808], [-1.521, 4.302, 11.808], [-0.91, 6.568, 14.056], [-1.809, 3.086, 14.339], [1.779, 2.202, 14.343], [0.501, 4.444, 14.659], [-0.505, 0.861, 14.661], [-3.197, 5.247, 14.758], [-1.82, 3.084, 17.252], [-0.538, 0.855, 17.293], [1.774, 2.186, 17.252], [-3.141, 5.275, 17.371], [-0.84, 6.603, 17.257], [0.485, 4.411, 17.292]]}, "structure_relaxed_in_r2scan": {"lattice_angstrom": [[4.614, 2.664, 0.0], [-6.152, 5.327, 0.0], [-0.817, 1.285, 35.815]], "species": ["As", "As", "As", "Sc", "Sc", "Sc", "Sc", "Sc", "Sc", "As", "As", "Si", "Si", "Si", "Si", "Si", "Si", "C", "C", "C", "C", "C", "Si", "Si", "Si", "Si", "Si", "C", "C", "C", "C", "C", "Si", "Si", "Si", "Si", "Si", "C", "C", "C", "C", "C", "Si", "Si", "Si", "Si", "Si", "C", "C", "C", "C", "C", "Si", "Si", "Si", "Si", "Si", "C", "C", "C", "C", "C", "Si", "Si", "Si", "Si", "Si", "C", "C", "C", "C", "C", "Si", "Si", "Si", "Si", "Si", "C", "C", "C", "C", "C", "Si", "Si", "Si", "Si", "Si", "C", "C", "C", "C", "C", "Si", "Si", "Si", "Si", "Si", "C", "C", "C", "C", "C", "Sc", "Sc", "As", "As", "As", "Sc", "Sc", "Sc", "Sc", "As", "Sc", "As", "Sc", "As"], "cartesian_positions_angstrom": [[0.011, 5.338, -15.82], [-3.576, 6.229, -15.781], [-1.017, 1.785, -15.784], [1.29, 3.115, -15.813], [-1.268, 7.563, -15.808], [-2.293, 4.008, -15.644], [0.067, 5.368, -13.202], [-1.07, 1.779, -13.158], [-3.603, 6.183, -13.155], [1.256, 3.07, -12.779], [-1.322, 7.551, -12.775], [-2.209, 4.053, -12.56], [1.489, 2.691, -10.391], [-1.538, 7.938, -10.391], [-0.006, 5.327, -10.454], [-3.026, 5.259, -10.398], [-1.574, 2.744, -10.398], [-4.612, 6.207, -9.854], [3.068, 3.56, -9.858], [-0.017, 3.553, -9.736], [-1.547, 6.203, -9.736], [-3.1, 3.54, -9.682], [-4.613, 6.211, -7.895], [3.072, 3.557, -7.896], [-0.009, 3.554, -7.865], [-1.542, 6.209, -7.865], [-3.084, 3.548, -7.838], [3.066, 1.781, -7.27], [-0.002, 1.768, -7.269], [1.539, 4.43, -7.247], [-4.623, 4.447, -7.247], [-1.54, 4.44, -7.231], [-0.001, 1.77, -5.359], [-4.619, 4.446, -5.35], [-3.082, 7.107, -5.36], [1.54, 4.434, -5.35], [-1.537, 4.441, -5.345], [1.537, 0.891, -4.727], [-3.079, 3.55, -4.727], [-1.542, 6.219, -4.727], [3.077, 3.551, -4.727], [0.0, 3.547, -4.727], [1.538, 0.888, -2.832], [-3.076, 3.552, -2.832], [-1.538, 6.215, -2.832], [3.076, 3.552, -2.832], [0.0, 3.552, -2.832], [-3.076, 5.327, -2.209], [-1.538, 2.664, -2.209], [0.0, 5.327, -2.209], [0.0, 0.0, -2.209], [1.538, 2.664, -2.209], [-3.076, 5.327, -0.315], [-1.538, 2.664, -0.315], [0.0, 5.327, -0.315], [0.0, 0.0, -0.315], [1.538, 2.664, -0.315], [1.538, 0.888, 0.315], [-3.076, 3.552, 0.315], [-1.538, 6.215, 0.315], [3.076, 3.552, 0.315], [0.0, 3.552, 0.315], [1.538, 0.888, 2.203], [-3.076, 3.552, 2.203], [-1.538, 6.215, 2.203], [3.076, 3.552, 2.203], [0.0, 3.552, 2.203], [0.0, 1.776, 2.826], [-4.614, 4.44, 2.826], [-3.076, 7.103, 2.826], [1.538, 4.44, 2.826], [-1.538, 4.44, 2.826], [-0.001, 1.777, 4.727], [-4.613, 4.439, 4.724], [-3.075, 7.102, 4.726], [1.539, 4.437, 4.727], [-1.538, 4.44, 4.726], [1.535, 0.888, 5.348], [-3.076, 3.548, 5.349], [-1.534, 6.217, 5.351], [3.078, 3.547, 5.353], [-0.002, 3.555, 5.353], [1.532, 0.89, 7.242], [-3.076, 3.544, 7.242], [-0.006, 3.558, 7.25], [-1.529, 6.219, 7.247], [3.079, 3.541, 7.25], [-3.07, 5.329, 7.826], [1.528, 2.668, 7.852], [-1.537, 2.651, 7.852], [-0.002, 5.336, 7.885], [-6.145, 5.319, 7.884], [-3.104, 5.31, 9.703], [1.471, 2.691, 9.75], [-1.546, 2.589, 9.75], [-6.099, 5.345, 9.806], [0.043, 5.362, 9.806], [1.57, 0.915, 10.388], [-3.035, 3.563, 10.388], [-0.045, 3.565, 10.401], [3.066, 3.503, 10.401], [-1.574, 6.193, 10.465], [2.974, 1.86, 11.78], [-1.513, 4.308, 11.78], [-0.901, 6.574, 14.056], [-1.819, 3.088, 14.333], [1.776, 2.192, 14.339], [0.496, 4.427, 14.661], [-0.522, 0.864, 14.664], [-3.196, 5.245, 14.768], [-1.831, 3.082, 17.291], [-0.546, 0.853, 17.282], [1.765, 2.181, 17.291], [-3.135, 5.28, 17.371], [-0.831, 6.61, 17.289], [0.476, 4.407, 17.28]]}}], "notes_on_the_results": {"notes": ["at hole barriers under 0.48 eV the Fermi level is inside r²SCAN's own valence band, whose holes may hold the barrier up", "the search could add or remove atoms at the chemical potentials given, as if from a reservoir, and the interface energy includes what that gained; had the two crystals been their only source, with pure elements left over, the same cells would give 2.45 J/m², or less if those elements reacted in turn"]}, "run_times": ["structure search with the learned potential PET-MAD, 4 runs (116 to 212 atoms): 391 to 751 s each on 16 vCPUs (AMD EPYC, Intel Xeon).", "r²SCAN relaxation in our DFT code, 4 runs (116 to 212 atoms): 78 to 519 s each on 16 vCPUs (AMD EPYC, Intel Xeon).", "r²SCAN single point in our DFT code (212 atoms): 665 s on 16 vCPUs (AMD EPYC).", "r²SCAN single point in our DFT code, 3 runs (116 to 186 atoms): 75 to 146 s each on 16 vCPUs (AMD EPYC, Intel Xeon)."]}